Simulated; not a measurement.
{"material": "amorphous SiO₂/largely crystalline HfO₂ with an oxide layer of 75% Lu and 25% P", "family": "dipole layers between amorphous silica and largely crystalline hafnia", "design": {"dopant": "Lu", "codopant": "P", "share": 25}, "added_cations_1e14_per_cm2": {"Lu": 5.44, "P": 1.81}, "method": "Learned potentials made this structure. NEP89 quenched the two films, and PET-MAD relaxed them, and then, with every mass set to 25 u, melted the middle of the stack at 5000 K, held it at 3200 K for 4.5 ps, cooled it to 1400 K in 9 ps and then to 100 K, and relaxed it. r²SCAN at 500 eV (PAW, Γ point, dipole correction) then relaxed it for up to 12 steps, towards 0.12 eV/Å. Atoms tagged 0 stayed where the potentials put them, and those tagged 2 moved as one body. The undoped stacks' and crystalline oxides' values were calculated beforehand in the DFT code, with the same PAW files. A threshold shift is the vacuum step of a blank, which is the same stack with a layer of HfO₂, less this stack's. In trials with P alone, no chain of bonds joined the silica to the hafnia in 3 of 16 cells. The shift of such a cell is that of two separate faces with the oxide between them, and not of a bonded gate stack.", "check_against_measurements": "This method missed its check: for six elements, differences between mean shifts were 0.32 V off, where 0.25 was allowed and predicting no change gives 0.44. That supports a large change's direction, and not its size. The other quantities are unchecked. No measured shift was compared for Lu. No measured shift was compared for P.", "limits": "There is no silicon channel, gate metal or fixed charge, and the layer was put at the interface by hand. The potentials have no explicit long-range electrostatics. PET-MAD's energies favour large dipoles more than r²SCAN's do, so it probably exaggerates differences between layers. The slab's free faces can set its gap. The melt's height is fixed by an assumed volume for each oxide, which the added thickness mostly repeats.", "note": "This is one small glass. Its step scatters from glass to glass by 0.6 to 1.2 V, depending on the layer, so only the mean of many is a prediction. A state's shares are as the DFT code divides it among the atoms, and another division would give other shares.", "zero_of_the_shifts": "The blank only adds HfO₂ to HfO₂, which should shift nothing, yet its vacuum step lies 0.26 ± 0.05 V from that of the stack with no layer, for an unknown cause. So the zero of these shifts is unsure by about that much, and those from the blank were mostly more negative than the measured ones.", "threshold_shift_of_all_cells_V": {"mean": -0.301, "standard_error": 0.088, "cells": 125, "mean_from_the_stack_with_no_layer": -0.046}, "r2SCAN": {"vacuum_step_hafnia_less_silica_eV": -2.161, "slab_gap_eV": 3.434, "highest_filled_state_shares": {"O": 0.93, "Si": 0.02, "Hf": 0.0, "Lu": 0.05, "P": 0.0}, "lowest_empty_state_shares": {"O": 0.4, "Si": 0.0, "Hf": 0.6, "Lu": 0.0, "P": 0.0}, "threshold_shift_V": 0.162, "largest_force_left_eV_per_angstrom": 0.096, "dopants": {"Lu": {"effective_coordination_number": 4.66, "oxygen_bond_angstrom": 2.166, "share_of_its_oxygens_on_Si": 0.3, "share_of_its_oxygens_on_Hf": 0.48}, "P": {"effective_coordination_number": 3.97, "oxygen_bond_angstrom": 1.534, "share_of_its_oxygens_on_Si": 0.0, "share_of_its_oxygens_on_Hf": 0.38}}, "Si_O_Si_bridges": 41, "oxygens_on_one_Si": 13, "O_O_bonds": 0}, "HSE06_on_that_structure": {"vacuum_step_hafnia_less_silica_eV": -2.306, "slab_gap_eV": 4.472}, "structure_from_the_learned_potentials": {"cell_angstrom": [10.5, 10.5, 29.0], "elements": "O O O O Si O O Si O O O Si O O Si O O Si O O O O O O O O O O Si O Si O Si O O Si O Si O O O O Si O Si O O Si O O Si Si Si O O Si O O O O O Si Si O Si Si O Si Si Si O O O O O O O O O O O Hf Hf O Hf Hf O O O O O O O O O O O O O Hf O Hf O Hf O O O Hf O O O O Hf O O O O O Hf O Hf O Hf Hf Hf Hf Hf Hf Hf Hf O O O Hf Hf O O Hf O O O Hf O Hf Lu O Lu O O O Lu O O P O O O P O O Lu O O Lu Lu O", "tags": "1011110101001111001100110100100110001000100101010101011100000001010010011121111122212121112221212222221212111222111122121121111121221222222211121111111111111111111111", "positions_angstrom": [[7.904, 3.424, 13.382], [8.316, 8.392, 5.198], [3.714, 3.663, 11.441], [0.888, 1.596, 9.856], [0.683, 3.179, 10.136], [2.886, 3.081, 13.978], [6.318, 6.711, 5.02], [3.625, 3.651, 9.843], [1.421, 1.264, 5.274], [4.696, 8.831, 12.601], [6.534, 1.057, 5.699], [5.37, 5.598, 5.711], [6.644, 1.065, 9.789], [4.317, 5.001, 9.259], [8.604, 10.491, 18.992], [8.814, 1.616, 11.53], [9.181, 1.003, 5.34], [1.27, 0.757, 8.571], [1.87, 8.459, 16.995], [6.239, 1.671, 12.326], [0.269, 9.429, 5.474], [5.67, 9.144, 5.506], [8.395, 0.15, 17.416], [3.085, 7.412, 8.816], [2.613, 5.385, 7.315], [0.176, 1.765, 14.306], [7.86, 4.992, 7.876], [8.038, 2.604, 7.056], [3.793, 4.02, 13.003], [3.978, 0.631, 5.474], [2.709, 4.539, 5.93], [8.978, 6.109, 9.834], [1.977, 8.31, 9.676], [3.137, 3.019, 6.228], [5.168, 0.045, 7.772], [8.206, 8.943, 8.099], [1.502, 9.716, 9.041], [0.126, 0.5, 5.857], [1.202, 4.577, 5.338], [2.591, 0.856, 7.644], [0.615, 3.499, 11.693], [9.595, 8.329, 7.52], [6.825, 8.054, 5.781], [2.614, 8.606, 11.121], [2.78, 1.459, 6.143], [4.378, 2.306, 9.258], [8.992, 4.563, 5.536], [7.312, 1.422, 11.187], [10.44, 6.802, 5.546], [4.39, 10.343, 10.323], [10.389, 5.257, 6.019], [9.512, 7.559, 10.342], [3.793, 6.082, 8.155], [9.412, 7.606, 11.932], [9.743, 3.631, 9.513], [3.694, 9.71, 11.711], [3.939, 5.173, 5.043], [8.042, 10.459, 7.533], [7.034, 8.044, 7.41], [0.086, 0.824, 7.47], [4.993, 6.322, 7.112], [9.786, 8.22, 5.905], [7.77, 4.099, 6.526], [8.491, 8.722, 9.687], [9.235, 4.966, 8.745], [5.054, 0.805, 9.244], [6.305, 4.276, 5.868], [5.329, 0.082, 6.149], [6.465, 2.734, 13.611], [7.97, 1.132, 6.421], [10.423, 5.112, 7.653], [0.574, 7.52, 9.877], [9.488, 5.643, 18.103], [4.496, 3.507, 20.36], [5.704, 7.09, 23.926], [4.459, 7.182, 20.346], [6.591, 3.795, 18.988], [2.579, 1.624, 19.182], [1.676, 3.937, 19.431], [9.719, 7.07, 20.348], [8.466, 1.839, 22.164], [1.746, 8.836, 23.552], [4.333, 0.087, 22.453], [0.675, 7.448, 15.032], [9.58, 3.589, 22.453], [0.255, 5.31, 19.748], [5.745, 5.334, 21.97], [3.526, 6.619, 16.182], [5.027, 1.752, 18.178], [7.664, 9.192, 19.446], [8.146, 7.085, 23.978], [2.894, 0.086, 23.977], [3.218, 5.337, 22.165], [4.042, 5.415, 18.585], [0.453, 7.089, 23.924], [8.662, 3.063, 16.35], [5.704, 3.586, 23.928], [0.496, 8.835, 21.967], [2.894, 3.586, 23.98], [1.746, 5.336, 23.552], [8.145, 0.086, 23.977], [6.998, 8.836, 23.554], [5.358, 3.894, 13.417], [1.747, 1.834, 23.553], [4.952, 0.087, 20.227], [0.495, 5.337, 21.966], [7.768, 1.241, 19.632], [5.723, 8.708, 19.859], [1.603, 6.841, 19.272], [3.217, 1.838, 22.164], [8.468, 8.836, 22.163], [8.466, 5.338, 22.162], [3.245, 7.284, 18.029], [6.306, 1.998, 15.002], [0.115, 1.754, 17.981], [4.667, 8.796, 18.107], [8.145, 3.588, 23.98], [5.744, 1.828, 21.97], [0.716, 8.669, 19.798], [0.494, 1.828, 21.968], [9.816, 2.965, 13.071], [9.953, 0.08, 20.112], [6.997, 1.835, 23.554], [3.568, 0.166, 18.128], [3.426, 3.396, 18.534], [8.512, 7.407, 18.562], [9.732, 4.645, 16.239], [5.598, 5.332, 19.84], [4.332, 3.588, 22.457], [6.03, 1.974, 19.9], [2.894, 7.086, 23.978], [5.745, 8.834, 21.97], [4.057, 3.59, 16.674], [9.583, 0.088, 22.451], [6.997, 5.336, 23.555], [3.217, 8.837, 22.163], [0.454, 3.588, 23.922], [4.332, 7.088, 22.454], [5.704, 0.088, 23.926], [0.453, 0.087, 23.924], [3.013, 0.661, 16.388], [0.65, 2.075, 19.742], [9.93, 8.766, 18.318], [9.583, 7.087, 22.451], [4.203, 7.48, 14.083], [6.214, 7.148, 14.729], [2.282, 0.954, 14.382], [2.966, 0.379, 12.527], [2.043, 3.772, 9.46], [9.818, 3.58, 20.341], [2.752, 4.731, 15.516], [2.382, 9.471, 19.304], [6.887, 6.834, 19.633], [1.435, 8.697, 15.546], [10.264, 4.675, 14.163], [7.275, 7.54, 16.97], [1.086, 4.37, 16.692], [7.027, 6.535, 15.833], [2.654, 8.929, 14.637], [3.404, 5.544, 13.481], [9.804, 6.685, 13.689], [6.514, 5.219, 16.382], [0.566, 9.957, 15.434], [6.292, 3.119, 16.752], [9.771, 1.119, 16.255], [8.491, 6.239, 15.303]]}, "structure_after_r2SCAN": {"cell_angstrom": [10.5, 10.5, 29.0], "elements": "O O O O Si O O Si O O O Si O O Si O O Si O O O O O O O O O O Si O Si O Si O O Si O Si O O O O Si O Si O O Si O O Si Si Si O O Si O O O O O Si Si O Si Si O Si Si Si O O O O O O O O O O O Hf Hf O Hf Hf O O O O O O O O O O O O O Hf O Hf O Hf O O O Hf O O O O Hf O O O O O Hf O Hf O Hf Hf Hf Hf Hf Hf Hf Hf O O O Hf Hf O O Hf O O O Hf O Hf Lu O Lu O O O Lu O O P O O O P O O Lu O O Lu Lu O", "tags": "1011110101001111001100110100100110001000100101010101011100000001010010011121111122212121112221212222221212111222111122121121111121221222222211121111111111111111111111", "positions_angstrom": [[7.918, 3.456, 13.362], [8.316, 8.392, 5.198], [3.689, 3.619, 11.406], [0.877, 1.578, 9.869], [0.677, 3.169, 10.112], [2.898, 3.043, 13.935], [6.318, 6.711, 5.02], [3.619, 3.626, 9.807], [1.421, 1.264, 5.274], [4.694, 8.803, 12.586], [6.534, 1.057, 5.699], [5.37, 5.598, 5.711], [6.656, 1.036, 9.771], [4.31, 4.984, 9.246], [8.405, 10.477, 18.993], [8.826, 1.622, 11.52], [9.181, 1.003, 5.34], [1.27, 0.757, 8.571], [1.818, 8.478, 16.981], [6.256, 1.728, 12.27], [0.269, 9.429, 5.474], [5.67, 9.144, 5.506], [8.262, 0.119, 17.412], [3.085, 7.41, 8.818], [2.613, 5.385, 7.315], [0.133, 1.72, 14.281], [7.86, 4.992, 7.876], [8.038, 2.604, 7.056], [3.782, 4.0, 12.954], [3.978, 0.631, 5.474], [2.709, 4.539, 5.93], [8.984, 6.101, 9.845], [1.97, 8.306, 9.666], [3.137, 3.019, 6.228], [5.168, 0.045, 7.772], [8.206, 8.943, 8.099], [1.502, 9.712, 9.032], [0.126, 0.5, 5.857], [1.202, 4.577, 5.338], [2.591, 0.856, 7.644], [0.6, 3.529, 11.669], [9.595, 8.329, 7.52], [6.825, 8.054, 5.781], [2.598, 8.599, 11.119], [2.78, 1.459, 6.143], [4.392, 2.292, 9.235], [8.992, 4.563, 5.536], [7.33, 1.42, 11.151], [10.44, 6.802, 5.546], [4.399, 10.316, 10.311], [10.389, 5.257, 6.019], [9.508, 7.562, 10.333], [3.793, 6.082, 8.155], [9.415, 7.623, 11.926], [9.736, 3.615, 9.491], [3.698, 9.69, 11.692], [3.939, 5.173, 5.043], [8.042, 10.459, 7.533], [7.034, 8.044, 7.41], [0.086, 0.824, 7.47], [4.993, 6.322, 7.112], [9.786, 8.22, 5.905], [7.77, 4.099, 6.526], [8.485, 8.72, 9.687], [9.235, 4.966, 8.745], [5.06, 0.792, 9.24], [6.305, 4.276, 5.868], [5.329, 0.082, 6.149], [6.464, 2.783, 13.555], [7.97, 1.132, 6.421], [10.423, 5.112, 7.653], [0.569, 7.516, 9.869], [9.371, 5.6, 18.051], [4.311, 3.464, 20.331], [5.533, 7.034, 23.905], [4.301, 7.129, 20.334], [6.413, 3.737, 18.967], [2.448, 1.608, 19.188], [1.526, 3.892, 19.445], [9.544, 7.003, 20.325], [8.296, 1.783, 22.143], [1.576, 8.78, 23.531], [4.162, 0.031, 22.432], [0.683, 7.372, 15.028], [9.41, 3.533, 22.432], [0.1, 5.259, 19.706], [5.574, 5.278, 21.949], [3.416, 6.562, 16.137], [4.849, 1.701, 18.132], [7.506, 9.137, 19.405], [7.975, 7.029, 23.957], [2.723, 0.03, 23.956], [3.047, 5.281, 22.144], [3.893, 5.363, 18.567], [0.282, 7.033, 23.903], [8.596, 2.998, 16.331], [5.533, 3.53, 23.907], [0.325, 8.779, 21.946], [2.724, 3.53, 23.959], [1.575, 5.28, 23.531], [7.974, 0.03, 23.955], [6.828, 8.78, 23.532], [5.359, 3.943, 13.345], [1.576, 1.778, 23.531], [4.769, 0.031, 20.209], [0.324, 5.281, 21.945], [7.555, 1.206, 19.624], [5.561, 8.653, 19.839], [1.45, 6.798, 19.218], [3.046, 1.782, 22.143], [8.298, 8.78, 22.142], [8.295, 5.282, 22.141], [3.116, 7.209, 17.982], [6.262, 2.022, 14.931], [-0.003, 1.674, 17.988], [4.487, 8.746, 18.112], [7.974, 3.532, 23.959], [5.574, 1.772, 21.949], [0.541, 8.608, 19.766], [0.323, 1.772, 21.947], [9.814, 2.936, 13.035], [9.742, 0.019, 20.097], [6.826, 1.779, 23.533], [3.377, 0.122, 18.126], [3.241, 3.368, 18.458], [8.367, 7.353, 18.514], [9.66, 4.577, 16.223], [5.437, 5.277, 19.819], [4.161, 3.532, 22.435], [5.806, 1.923, 19.873], [2.724, 7.03, 23.957], [5.574, 8.778, 21.949], [3.948, 3.601, 16.624], [9.412, 0.032, 22.43], [6.826, 5.28, 23.533], [3.046, 8.781, 22.142], [0.283, 3.532, 23.901], [4.162, 7.032, 22.432], [5.534, 0.032, 23.905], [0.282, 0.031, 23.903], [2.818, 0.692, 16.407], [0.523, 2.032, 19.74], [9.812, 8.659, 18.251], [9.412, 7.031, 22.43], [4.136, 7.435, 14.039], [6.152, 7.03, 14.636], [2.233, 0.924, 14.34], [2.975, 0.366, 12.5], [2.037, 3.737, 9.42], [9.663, 3.535, 20.32], [2.596, 4.682, 15.432], [2.16, 9.508, 19.343], [6.707, 6.788, 19.563], [1.379, 8.667, 15.52], [10.317, 4.612, 14.185], [7.213, 7.478, 16.865], [1.013, 4.297, 16.742], [6.989, 6.453, 15.741], [2.6, 8.938, 14.619], [3.32, 5.513, 13.408], [9.835, 6.618, 13.638], [6.496, 5.141, 16.316], [0.452, 9.872, 15.387], [6.166, 3.068, 16.726], [9.673, 1.046, 16.239], [8.454, 6.166, 15.213]]}, "run_times": ["melt and quench of 2 cells with the learned potential PET-MAD, 64 runs (166 atoms): 4,031 to 7,036 s each on 4 vCPUs (AMD EPYC).", "r²SCAN relaxation, 126 runs (166 atoms): 109 to 1,159 s each on 16 vCPUs (AMD EPYC, Intel Xeon).", "HSE06 single point, 4 runs (166 atoms): 487 to 1,197 s each on 16 vCPUs (AMD EPYC, Intel Xeon)."]}